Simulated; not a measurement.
{"formula": "CsOsRhP2", "space_group": "I-4m2", "property": "Mössbauer parameters", "of": {"nucleus": "189Os"}, "method": {"name": "r²SCAN", "program": "dft", "known_error": "These runs use's own PAW data, which differ from the ground state's."}, "notes": ["The parameters are for atoms at rest. Velocities are for the γ ray of 36.2 keV. The coupling is eQVzz, for the ground level's tabulated quadrupole moment Q of +860 mb (Stone, IAEA, INDC(NDS)-0833, 2021).", "The isomer shift is against a source of ¹⁸⁹Ir, from the density at the nucleus by a straight line that is fitted to the measured shifts of 5 sites. So few sites, none of them in an alloy, make the known error itself unsure, and three of them are complex ions, which we calculated in salts of our own choice. We haven't compared this nucleus's calculated couplings with measured ones.", "Spin–orbit coupling is left out, which can move the gradients at and beside Os. In our tests it moved some heavy elements' by next to nothing, and Bi's in Bi₂Se₃ by over half."], "structure": {"cell": {"a": 3.97, "c": 14.421}, "sites": [["Cs", "2a", 0, 0, 0], ["Os", "2c", 0, 0.5, 0.25], ["Rh", "2d", 0, 0.5, 0.75], ["P", "4e", 0, 0, 0.334]], "relaxed_in": "r²SCAN", "starting_structure": "a calculated one from the Open Quantum Materials Database"}, "values": {"sites": {"Os": {"isomer_shift_mm_per_s": 0.19, "quadrupole_coupling_mm_per_s": 12.47, "Vzz_1e21_V_per_m2": 17.5, "asymmetry": 0, "Vzz_axis": "along c"}}}, "ground_state": {"method": "r²SCAN", "program": "dft", "energy_above_hull_meV_per_atom": 0, "magnetic_order": "none"}, "notes_on_the_results": {"notes": ["By Löwdin's projections in the DFT code, Os's d orbitals hold 7.16 electrons, and dxy + dx²−y² − (dxz + dyz)/2 − dz² is −0.34, with z along the axis of Vzz. These counts move charge from anions to cations, so they compare only between sites with like neighbours, and to about 0.03 electron. A positive imbalance makes Vzz more positive, but uneven p orbitals, which aren't counted, often outweigh it."]}, "run_times": {"this_property": ["r²SCAN single point with electric field gradients (5 atoms, 3,456 k-points): 66 s on 4 vCPUs (Intel Xeon).", "r²SCAN single point with electric field gradients on a coarser k-mesh as a check (5 atoms, 1,728 k-points): 22 s on 4 vCPUs (Intel Xeon).", "r²SCAN single point (5 atoms, 800 k-points): 21 s on 4 vCPUs (Intel Xeon).", "Together these used 7.3 vCPU-minutes."]}}